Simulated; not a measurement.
{"series": "Ions by the loss of X from Se(OiPr)X, in the gas", "what_changes": "the ligand X", "about": "These values are gathered from the members' own records, and the series may have further members that aren't given here. A pair of members is compared in the methods that have both. The methods disagree on it if two put it in opposite orders, each by more than any stated margin, and it's otherwise too close to tell if one is within that margin. Signs are counted likewise. A percentage is null where the mean size is within the margin. Agreement between methods doesn't show that they're right.", "quantities": [{"quantity": "the threshold at 0 K of dissociative attachment, with the electron on what is lost, in eV", "methods_and_checks": ["A threshold is the least energy that an electron has to bring for the parts at rest, with no barrier or resonance calculated, and a negative one means that the step gives out energy. Single points in PySCF, in a triple-zeta basis with diffuse functions (quadruple zeta for CCSD(T)), on ωB97X-D3(BJ) structures, with a shared spin–orbit shift and, unless the value is vertical, zero-point energy. A member may never have been made. Each ion has the lowest form that any start reached. Other isomers weren't searched for, and may lie lower. Thresholds of attachment aren't checked against measurements."], "members": [{"member": "e⁻ + SeH(OiPr) → Se(OiPr) + H⁻ (X = H)", "ωB97M-V": 2.13, "PBE0-D3(BJ)": 2.26, "r²SCAN-D4": 2.17, "B2GP-PLYP-D3(BJ)": 2.31, "CCSD(T)": 2.22}, {"member": "e⁻ + SeCl(OiPr) → Se(OiPr) + Cl⁻ (X = Cl)", "ωB97M-V": -0.96, "PBE0-D3(BJ)": -0.85, "r²SCAN-D4": -0.89, "B2GP-PLYP-D3(BJ)": -0.96, "CCSD(T)": -0.91}, {"member": "e⁻ + Se(NH2)(OiPr) → Se(OiPr) + NH2⁻ (X = NH2, amido)", "ωB97M-V": 1.87, "PBE0-D3(BJ)": 1.98, "r²SCAN-D4": 1.87, "B2GP-PLYP-D3(BJ)": 1.84, "CCSD(T)": 1.84}, {"member": "e⁻ + Se(OH)(OiPr) → Se(OiPr) + OH⁻ (X = OH, hydroxo)", "ωB97M-V": 1.12, "PBE0-D3(BJ)": 1.19, "r²SCAN-D4": 1.15, "B2GP-PLYP-D3(BJ)": 1.04, "CCSD(T)": 1.1}, {"member": "e⁻ + Se(OiPr)2 → Se(OiPr) + OiPr⁻ (X = OiPr, isopropoxo)", "ωB97M-V": 0.72, "PBE0-D3(BJ)": 0.73, "r²SCAN-D4": 0.64, "B2GP-PLYP-D3(BJ)": 0.71, "CCSD(T)": 0.78}], "agreement": {"margin": 0.05, "all methods": {"on_each_member's_sign": {"agree": 5, "disagree": 0}, "on_each_pair's_order": {"agree": 10, "disagree": 0}}, "PBE0-D3(BJ) against ωB97M-V": {"on_each_member's_sign": {"agree": 5, "disagree": 0}, "on_each_pair's_order": {"agree": 10, "disagree": 0}, "mean_difference": 0.086, "mean_absolute_difference_as_percent_of_the_mean_size": 6.3, "mean_absolute_difference_in_changes_between_members_as_percent_of_their_mean_size": 3.8}, "r²SCAN-D4 against ωB97M-V": {"on_each_member's_sign": {"agree": 5, "disagree": 0}, "on_each_pair's_order": {"agree": 10, "disagree": 0}, "mean_difference": 0.012, "mean_absolute_difference_as_percent_of_the_mean_size": 3.2, "mean_absolute_difference_in_changes_between_members_as_percent_of_their_mean_size": 4.6}, "B2GP-PLYP-D3(BJ) against ωB97M-V": {"on_each_member's_sign": {"agree": 5, "disagree": 0}, "on_each_pair's_order": {"agree": 10, "disagree": 0}, "mean_difference": 0.012, "mean_absolute_difference_as_percent_of_the_mean_size": 4.4, "mean_absolute_difference_in_changes_between_members_as_percent_of_their_mean_size": 7.5}, "CCSD(T) against ωB97M-V": {"on_each_member's_sign": {"agree": 5, "disagree": 0}, "on_each_pair's_order": {"agree": 10, "disagree": 0}, "mean_difference": 0.03, "mean_absolute_difference_as_percent_of_the_mean_size": 3.7, "mean_absolute_difference_in_changes_between_members_as_percent_of_their_mean_size": 4.4}}}, {"quantity": "the threshold at 0 K of dissociative ionisation, in eV", "methods_and_checks": ["A threshold is the least energy that an electron has to bring for the parts at rest, with no barrier or resonance calculated, and a negative one means that the step gives out energy. Single points in PySCF, in a triple-zeta basis with diffuse functions (quadruple zeta for CCSD(T)), on ωB97X-D3(BJ) structures, with a shared spin–orbit shift and, unless the value is vertical, zero-point energy. A member may never have been made. Each ion has the lowest form that any start reached. Other isomers weren't searched for, and may lie lower. The check that follows covers only the members that are marked as within it. On 16 measured thresholds of dissociative ionisation (of halomethanes, three hydrides and three carbonyls), ωB97M-V is off by a mean of 0.25 eV (2.1%), which passes the limit of 3% that was set beforehand, as do its trends."], "members": [{"member": "e⁻ + SeH(OiPr) → Se(OiPr)⁺ + H + 2 e⁻ (X = H)", "ωB97M-V": 11.29, "PBE0-D3(BJ)": 11.17, "r²SCAN-D4": 11.11, "B2GP-PLYP-D3(BJ)": 11.12, "CCSD(T)": 11.36}, {"member": "e⁻ + SeCl(OiPr) → Se(OiPr)⁺ + Cl + 2 e⁻ (X = Cl)", "ωB97M-V": 11.02, "PBE0-D3(BJ)": 11.0, "r²SCAN-D4": 10.94, "B2GP-PLYP-D3(BJ)": 10.85, "CCSD(T)": 11.03}, {"member": "e⁻ + Se(NH2)(OiPr) → Se(OiPr)⁺ + NH2 + 2 e⁻ (X = NH2, amido)", "ωB97M-V": 10.94, "PBE0-D3(BJ)": 10.85, "r²SCAN-D4": 10.66, "B2GP-PLYP-D3(BJ)": 10.79, "CCSD(T)": 10.99}, {"member": "e⁻ + Se(OH)(OiPr) → Se(OiPr)⁺ + OH + 2 e⁻ (X = OH, hydroxo)", "ωB97M-V": 11.22, "PBE0-D3(BJ)": 11.1, "r²SCAN-D4": 11.02, "B2GP-PLYP-D3(BJ)": 11.08, "CCSD(T)": 11.3}, {"member": "e⁻ + Se(OiPr)2 → Se(OiPr)⁺ + OiPr + 2 e⁻ (X = OiPr, isopropoxo)", "ωB97M-V": 10.84, "PBE0-D3(BJ)": 10.68, "r²SCAN-D4": 10.57, "B2GP-PLYP-D3(BJ)": 10.79, "CCSD(T)": 11.03}], "agreement": {"margin": 0.05, "all methods": {"on_each_member's_sign": {"agree": 5, "disagree": 0}, "on_each_pair's_order": {"agree": 6, "disagree": 0, "too_close_to_tell": 4}}, "PBE0-D3(BJ) against ωB97M-V": {"on_each_member's_sign": {"agree": 5, "disagree": 0}, "on_each_pair's_order": {"agree": 10, "disagree": 0}, "mean_difference": -0.102, "mean_absolute_difference_as_percent_of_the_mean_size": 0.9, "mean_absolute_difference_in_changes_between_members_as_percent_of_their_mean_size": 26.3}, "r²SCAN-D4 against ωB97M-V": {"on_each_member's_sign": {"agree": 5, "disagree": 0}, "on_each_pair's_order": {"agree": 10, "disagree": 0}, "mean_difference": -0.202, "mean_absolute_difference_as_percent_of_the_mean_size": 1.8, "mean_absolute_difference_in_changes_between_members_as_percent_of_their_mean_size": 41.5}, "B2GP-PLYP-D3(BJ) against ωB97M-V": {"on_each_member's_sign": {"agree": 5, "disagree": 0}, "on_each_pair's_order": {"agree": 8, "disagree": 0, "too_close_to_tell": 2}, "mean_difference": -0.136, "mean_absolute_difference_as_percent_of_the_mean_size": 1.2, "mean_absolute_difference_in_changes_between_members_as_percent_of_their_mean_size": 22.9}, "CCSD(T) against ωB97M-V": {"on_each_member's_sign": {"agree": 5, "disagree": 0}, "on_each_pair's_order": {"agree": 7, "disagree": 0, "too_close_to_tell": 3}, "mean_difference": 0.08, "mean_absolute_difference_as_percent_of_the_mean_size": 0.7, "mean_absolute_difference_in_changes_between_members_as_percent_of_their_mean_size": 33.1}}}, {"quantity": "the threshold at 0 K of dissociative attachment, with the electron on what remains, in eV", "methods_and_checks": ["A threshold is the least energy that an electron has to bring for the parts at rest, with no barrier or resonance calculated, and a negative one means that the step gives out energy. Single points in PySCF, in a triple-zeta basis with diffuse functions (quadruple zeta for CCSD(T)), on ωB97X-D3(BJ) structures, with a shared spin–orbit shift and, unless the value is vertical, zero-point energy. A member may never have been made. Each ion has the lowest form that any start reached. Other isomers weren't searched for, and may lie lower. Thresholds of attachment aren't checked against measurements."], "members": [{"member": "e⁻ + SeH(OiPr) → Se(OiPr)⁻ + H (X = H)", "ωB97M-V": 1.09, "PBE0-D3(BJ)": 1.1, "r²SCAN-D4": 1.11, "B2GP-PLYP-D3(BJ)": 1.06, "CCSD(T)": 1.09}, {"member": "e⁻ + SeCl(OiPr) → Se(OiPr)⁻ + Cl (X = Cl)", "ωB97M-V": 0.82, "PBE0-D3(BJ)": 0.93, "r²SCAN-D4": 0.94, "B2GP-PLYP-D3(BJ)": 0.79, "CCSD(T)": 0.76}, {"member": "e⁻ + Se(NH2)(OiPr) → Se(OiPr)⁻ + NH2 (X = NH2, amido)", "ωB97M-V": 0.74, "PBE0-D3(BJ)": 0.78, "r²SCAN-D4": 0.67, "B2GP-PLYP-D3(BJ)": 0.72, "CCSD(T)": 0.71}, {"member": "e⁻ + Se(OH)(OiPr) → Se(OiPr)⁻ + OH (X = OH, hydroxo)", "ωB97M-V": 1.02, "PBE0-D3(BJ)": 1.03, "r²SCAN-D4": 1.02, "B2GP-PLYP-D3(BJ)": 1.02, "CCSD(T)": 1.03}, {"member": "e⁻ + Se(OiPr)2 → Se(OiPr)⁻ + OiPr (X = OiPr, isopropoxo)", "ωB97M-V": 0.64, "PBE0-D3(BJ)": 0.61, "r²SCAN-D4": 0.57, "B2GP-PLYP-D3(BJ)": 0.73, "CCSD(T)": 0.75}], "agreement": {"margin": 0.05, "all methods": {"on_each_member's_sign": {"agree": 5, "disagree": 0}, "on_each_pair's_order": {"agree": 6, "disagree": 0, "too_close_to_tell": 4}}, "PBE0-D3(BJ) against ωB97M-V": {"on_each_member's_sign": {"agree": 5, "disagree": 0}, "on_each_pair's_order": {"agree": 10, "disagree": 0}, "mean_difference": 0.028, "mean_absolute_difference_as_percent_of_the_mean_size": 4.6, "mean_absolute_difference_in_changes_between_members_as_percent_of_their_mean_size": 26.3}, "r²SCAN-D4 against ωB97M-V": {"on_each_member's_sign": {"agree": 5, "disagree": 0}, "on_each_pair's_order": {"agree": 10, "disagree": 0}, "mean_difference": 0.0, "mean_absolute_difference_as_percent_of_the_mean_size": 6.5, "mean_absolute_difference_in_changes_between_members_as_percent_of_their_mean_size": 39.8}, "B2GP-PLYP-D3(BJ) against ωB97M-V": {"on_each_member's_sign": {"agree": 5, "disagree": 0}, "on_each_pair's_order": {"agree": 8, "disagree": 0, "too_close_to_tell": 2}, "mean_difference": 0.002, "mean_absolute_difference_as_percent_of_the_mean_size": 3.9, "mean_absolute_difference_in_changes_between_members_as_percent_of_their_mean_size": 22.9}, "CCSD(T) against ωB97M-V": {"on_each_member's_sign": {"agree": 5, "disagree": 0}, "on_each_pair's_order": {"agree": 7, "disagree": 0, "too_close_to_tell": 3}, "mean_difference": 0.006, "mean_absolute_difference_as_percent_of_the_mean_size": 4.9, "mean_absolute_difference_in_changes_between_members_as_percent_of_their_mean_size": 32.2}}}]}